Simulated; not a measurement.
{"formula": "Mg5Rh4Pt", "space_group": "P4/mmm", "property": "orbital make-up of the electronic states", "method": {"name": "r²SCAN, with Löwdin's projections of the states", "program": "our DFT code", "known_error": "In our tests on 61 crystals, our DFT code and VASP agreed within 0.05 eV on a centre and 1 point on a share nine times in ten, but another choice of orbitals often changes a share by 10 to 60% of itself, and typically moves a centre by 0.1 eV, or by 0.3 for an early metal's d and 0.7 for a metal's p."}, "notes": ["Our DFT code projects the states on free atoms' orbitals, made orthogonal by Löwdin's method, and our own script averages over energy, so counts and shares are approximate.", "A shell's centre is the mean energy of the middle 80% of its filled states, over all its element's atoms, and its marks are the means around their 10% and 90% points. Its count includes its share of the bonds, so a formally empty shell has one too.", "Energies are from the Fermi level, and states are counted down to −12 eV. A shell may have gaps between its marks, so its centre is a mean and needn't be a level. Weight in a distant band can pull a mark far out, and the centre too.", "Densities of states are of both spins, and are converged to about 5%, except beside narrow peaks and in dips. Those at the Fermi level are averaged over about 0.1 eV, so beside a steep edge they take in its tail.", "The rest of the states lies in shells that aren't named, such as most elements' outer s, or in no orbital, as between the atoms. Most metals' empty p shells aren't projected on, so their neighbours' counts and shares take in part of that weight.", "These states are calculated without spin–orbit coupling, which would split Pt 5d."], "structure": {"cell": {"a": 3.096, "c": 15.499}, "sites": [["Mg", "1a", 0, 0, 0], ["Mg", "2g", 0, 0, 0.198], ["Mg", "2g", 0, 0, 0.3958], ["Rh", "2h", 0.5, 0.5, 0.099], ["Rh", "2h", 0.5, 0.5, 0.2975], ["Pt", "1d", 0.5, 0.5, 0.5]], "relaxed_in": "r²SCAN", "starting_structure": "a calculated one from the Alexandria database"}, "values": {"filled_shells": {"Rh 4d": {"electrons_per_atom": 8.9, "centre_eV": -1.74, "lower_mark_eV": -3.3, "upper_mark_eV": -0.6}, "Pt 5d": {"electrons_per_atom": 9.4, "centre_eV": -3.16, "lower_mark_eV": -4.6, "upper_mark_eV": -1.6}}, "states_at_the_fermi_level_per_eV_per_atom": 0.39, "mean_states_per_eV_per_atom_in_ranges_from_the_fermi_level": {"−1.5 to 0 eV": 1.29, "−0.3 to 0 eV": 0.52, "0 to 0.3 eV": 0.38, "0 to 1.5 eV": 0.25}, "shares_at_the_fermi_level_percent": {"Rh 4d": 56, "Pt 5d": 5, "the rest": 39}, "states_at_the_fermi_level_per_eV_per_atom_of_its_element": {"Rh 4d": 0.55, "Pt 5d": 0.18}}, "ground_state": {"method": "r²SCAN", "program": "our DFT code", "energy_above_hull_meV_per_atom": 12, "magnetic_order": "none"}, "notes_on_the_results": {"notes": ["Within 1.5 eV of the Fermi level the density of states, per eV and atom and averaged over about 0.1 eV, is highest (1.79) at −0.90 eV. It stays above half of that from −1.93 to −0.33 eV, which reaches beyond those 1.5 eV. Within 1.5 eV of the Fermi level it is lowest (0.17) at +1.30 eV."]}, "run_times": {"this_property": ["Our DFT code, r²SCAN single point with density of states (10 atoms, 363 k-points, 2,205-point k-mesh for the density of states): 14 s on 16 vCPUs (AMD EPYC)."]}}